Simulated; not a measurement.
{"formula": "HfNiGa", "space_group": "P-62m", "property": "electron–phonon coupling and superconductivity", "method": {"name": "An attempt at harmonic phonons and their coupling to the electrons by linear response in r²SCAN, without spin–orbit coupling", "program": "dft", "known_error": "In our tests, several metals that have been made had an imaginary phonon in PBEsol, and of the 48 that didn't, three had one in r²SCAN."}, "structure": {"cell": {"a": 6.822, "c": 3.386}, "sites": [["Hf", "3f", 0.4018, 0, 0], ["Ni", "1a", 0, 0, 0], ["Ni", "2d", "1/3", "2/3", 0.5], ["Ga", "3g", 0.7396, 0, 0.5]], "relaxed_in": "r²SCAN", "starting_structure": "a calculated one from the Materials Project"}, "values": {"electron_phonon_coupling_lambda": null, "superconducting_temperature_K": null}, "ground_state": {"method": "r²SCAN", "program": "dft", "energy_above_hull_meV_per_atom": 0, "magnetic_order": "none"}, "notes_on_the_results": {"notes": ["No value is given. In r²SCAN it has an imaginary harmonic phonon, of 7.4i meV at q = (0, 0, 0.5) in the reciprocal axes of the cell that is given. The crystal may distort, or be held by its atoms' own motion, or the functional may be wrong. In that phonon, Ni has 83% of the atoms' mean square displacement and Hf 17%. That displacement is 83% along c and 17% in the plane of a and b. Of the mean square motion between Ni and its nearest neighbours (Ga and Hf), 8% is along the bonds and the rest across them."]}, "run_times": {"this_property": ["r²SCAN single point, 2 runs (9 atoms): 9 s (112 k-points) and 26 s (960 k-points) on 4 vCPUs (AMD EPYC).", "r²SCAN relaxation (9 atoms, 396 k-points, 2 steps): 17 s on 4 vCPUs (AMD EPYC).", "r²SCAN DFPT electron–phonon coupling with its ground state, Boltzmann resistivity and Eliashberg equations, stopped early after an imaginary phonon (9 atoms, 128 k-points, 16-point q-mesh): 2.8 min on 60 vCPUs (Intel Xeon).", "Together these used 2.8 vCPU-hours."]}}